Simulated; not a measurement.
{"formula": "Mg3Al2Si3O12", "space_group": "Ia-3d", "property": "point defect", "of": {"defect": "P on Si's site"}, "method": {"name": "HSE06 supercell at one k-point, with the atoms held where r²SCAN left them after a search in PBEsol, and corrected for its size", "program": "VASP 6.6.1, with our DFT code for the band gap and the permittivities, and pydefect 0.10.1 for the correction"}, "notes": ["Charges from +1 to −1 were calculated, in a supercell of 80 atoms whose images lie 9.9 Å apart. There, at one mean-value k-point, away from Γ, VASP relaxed eleven defect structures with PBEsol, and then, with r²SCAN, the best at each charge that the defect held. A relaxation stops, often at its first step in the second functional, once it is predicted to gain under 4 meV more in the first or 8 meV in the second, and that gain is counted. One that runs out of steps may have up to 50 meV left. The size correction (after Kumagai and Oba) uses a static permittivity of 13.1.", "Only the nearest neighbours are listed, so longer bonds may be left out.", "The remaining notes are on the crystal's structure and ground state.", "The gap in r²SCAN is typically 20 to 30% too narrow, by our tests."], "caution": "Some of these results are doubtful; see the notes after them.", "values": {"host_band_gap_eV": 7.05, "stable_charges": null, "transition_levels": [{"charges": "+1/-1", "above_valence_band_eV": null, "below_conduction_band_eV": null}]}, "structure": {"cell": {"a": 11.449}, "sites": [["Mg", "24c", 0.125, 0, 0.25], ["Al", "16a", 0, 0, 0], ["Si", "24d", 0.375, 0, 0.25], ["O", "96h", 0.033, 0.5506, 0.3467]], "relaxed_in": "r²SCAN", "starting_structure": "a measured one from the Crystallography Open Database"}, "ground_state": {"method": "r²SCAN", "program": "our DFT code", "energy_above_hull_meV_per_atom": 17, "magnetic_order": "none"}, "notes_on_the_results": {"notes": ["VASP then ran HSE06 on three of the defect's structures and on the perfect cell, with the atoms held. Those are the states that were stable in r²SCAN or might become so, and the hybrid hasn't tested any other charge. The valence-band top is the perfect cell's highest level, moved by r²SCAN's step from its k-point to the true top, and the gap of 7.1 eV is HSE06's by our DFT code.", "As the Fermi level rises through the gap, the defect's charge seems to go from +1 to −1. (+1/−1) isn't settled: at a charge of 0, the study in r²SCAN, with self-interaction taken out, traps its electron, and the hybrid binds it less than that study does, and by under 0.6 eV if at all, on a structure from that study. Whatever that state's energy, the charges +1 and −1 cross 5.97 eV above the valence-band top and 1.08 eV below the conduction-band bottom, so the donor level is at least that deep. The charge of −1 may not be stable at all, since the state at a charge of 0 may lie lower.", "Counting from the valence-band top, the study from r²SCAN's energies, in the same gap, has (+1/0) at 5.78 eV; (0/−1) unsettled at 6.26 eV. That study's energy at a charge of 0 isn't plain r²SCAN's, whose self-interaction tends to spread a carrier. The trapped electron's energy is taken from its orbital, as calculated in the same structure without that carrier.", "At a charge of +1, it has 4 O at 1.54 Å, where Si had 4 O at 1.63 Å. At a charge of −1, it has 3 O at 1.57 Å, where Si had 4 O at 1.63 Å (of which 1 O is now 2.89 Å away), and lies 1.0 Å off the site.", "With self-interaction taken out, the study in r²SCAN traps an electron 1.27 eV from the conduction-band bottom, at a charge of 0. Methods can differ by half an eV or more on such a carrier, even on one structure.", "These further numbers aren't settled. A state at a charge of 0 isn't counted, since a carrier is bound less than in r²SCAN with its self-interaction taken out. If it is counted, then by HSE06's own states, at +1, 0 and −1, the metastable (+1/0) lies 0.16 eV below the conduction-band bottom.", "HSE06 often makes so wide a gap too narrow, by a few tenths of an eV or, in the widest, by over 2 eV, so levels may lie further from one edge or both than is given, and one just inside the true gap may be missed."], "on_the_method": {"known_error": "Twenty donors' levels were 0.13 eV from measured ones on average, but the eight deeper than 0.1 eV were 0.3 off and the worst 1.2."}}, "run_times": {"this_property": ["Our DFT code, r²SCAN single point (80 atoms, 3×3×3 k-mesh): 8 s on 16 vCPUs (AMD EPYC).", "Our DFT code, HSE06 single point (80 atoms, 2×2×2 k-mesh): 2.9 min on 16 vCPUs (AMD EPYC).", "Our DFT code, r²SCAN single point with band energies (80 atoms, 3×3×3 k-mesh, bands at 4 k-points): 12 s on 16 vCPUs (AMD EPYC).", "Our DFT code, r²SCAN DFPT Γ-point phonons, permittivity and Born charges with their ground state (80 atoms, 3×3×3 k-mesh, further k-points of its own for the field's response): 2.5 min on 16 vCPUs (AMD EPYC).", "pydefect, finite-size charge corrections, 16 runs: 2 to 3 s each on 4 vCPUs (AMD EPYC), summing to 41 s.", "Its runs, timed or not, include those on the perfect crystal, and the semilocal search for the defect's structures."]}}